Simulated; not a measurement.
{"formula": "Bi2Se3", "space_group": "R-3m", "property": "the elastic constants, and the bulk, shear and Young's moduli", "method": {"name": "small strains, starting from the crystal as relaxed in BEEF-vdW", "program": "VASP 6.6.1", "run_in": "BEEF-vdW", "as_run": ["VASP strained the relaxed crystal, in BEEF-vdW."], "by_quantity": ["bulk modulus: BEEF-vdW, Hill's mean"], "in_general": "The cell is strained slightly along each independent direction, its atoms are relaxed, and the elastic constants are read from the stresses, in the ground state's own method and magnetic order. The moduli are Hill's means for a dense polycrystal at 0 K. They say how a perfect crystal gives at first, and nothing of when it yields or breaks. Our DFT code, VASP or ABINIT gives the forces and stresses, and our own scripts fit the constants to them. Outside our DFT code they also relax the atoms, and they correct VASP's stress for its cutoff."}, "notes": ["VASP strained the relaxed crystal, in BEEF-vdW."], "caution": "Some of these results are doubtful; see the notes after them.", "structure": {"cell": {"a": 4.226, "c": 31.327}, "sites": [["Bi", "6c", 0, 0, 0.3963], ["Se", "3a", 0, 0, 0], ["Se", "6c", 0, 0, 0.2203]], "relaxed_in": "BEEF-vdW", "starting_structure": "a measured one from the Crystallography Open Database"}, "values": {"bulk_modulus_in_GPa": 18, "shear_modulus_in_GPa": 10, "Young's_modulus_in_GPa": 26}, "notes_on_the_results": {"notes": ["Elastic constants in GPa (atoms relaxed under strains of about 1%, x along a and y in the plane of a and b): C₁₁ = 64.1, C₁₂ = 17.6, C₁₃ = 6.9, C₃₃ = 13.5, C₄₄ = 4.3, C₁₄ = −2.3.", "A polycrystal, by Hill's mean: bulk modulus 17.6 GPa, shear modulus 10.3 GPa, Young's modulus 25.9 GPa, Poisson's ratio 0.25. The crystal is so anisotropic that the mean is only a rough guide, since Reuss's and Voigt's bounds put the bulk modulus between 12.4 and 22.7 GPa and the shear modulus between 6.9 and 13.7 GPa."]}, "run_times": {"this_calculation": ["The learned potential PET-OMat, finite-difference Hessian to precondition DFT's relaxation, 5 runs (5 atoms): 8 to 11 s each on 4 vCPUs (Intel Xeon), summing to 45 s.", "VASP, BEEF-vdW relaxation in a fixed cell for the elastic constants, 5 runs (5 atoms, 392 k-points): from 67 s (2 steps) to 6.7 min (3 steps) on 16 vCPUs, summing to 26 min.", "VASP, BEEF-vdW single point for the elastic constants (5 atoms, 392 k-points): 44 s on 16 vCPUs (Intel Xeon).", "Together these used 7.1 vCPU-hours."]}}